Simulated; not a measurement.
{"formula": "SrB12H12", "space_group": "P31c", "property": "Raman spectrum", "method": {"name": "harmonic modes at Γ, from force constants, Born charges and Raman tensors by perturbation theory in r²SCAN, with Placzek's formula for a powder's areas at 532 nm and 300 K, off resonance", "program": "The DFT code, with our own scripts for the modes, their symmetries and their areas", "known_error": "In our tests on 40 insulators, half of 110 measured Raman lines were met within 1.4%, and nine in ten within 7%; the line of largest area was the one that is measured strongest in 8 of 10 crystals (whose spectra we took from memory), and no efficiency was set against a measured one."}, "notes": ["Strongest means of largest area. Widths aren't calculated, and a narrow line may stand taller.", "Only a few kinds of bond are examined in naming a mode's motion, so it may also stretch others.", "Polar modes are given at their transverse frequencies, with only the Raman area that is scattered within about 15 cm⁻¹ of those. Their longitudinal and oblique waves scatter at other frequencies, and are left out of the lines, the total and the shares.", "Stability away from Γ wasn't calculated.", "The remaining notes are on the crystal's structure and ground state.", "The gap in r²SCAN is typically 20 to 30% too narrow, by our tests."], "caution": "Some of these results are doubtful; see the notes after them.", "structure": {"cell": {"a": 7.039, "c": 11.436}, "sites": [["Sr", "2b", "1/3", "2/3", -0.0002], ["B", "6c", 0.0724, 0.4723, 0.3441], ["B", "6c", 0.137, 0.7327, 0.4003], ["B", "6c", 0.1721, 0.5451, 0.4888], ["B", "6c", 0.2128, 0.7084, 0.2552], ["H", "6c", 0.0005, 0.7801, 0.9217], ["H", "6c", 0.0614, 0.4585, 0.573], ["H", "6c", 0.1119, 0.4466, 0.8207], ["H", "6c", 0.1266, 0.7392, 0.1727]], "relaxed_in": "r²SCAN", "starting_structure": "a calculated one from the Materials Project"}, "values": {"lines_allowed_by_symmetry": 73, "strongest_line_cm-1": 2609, "strongest_line_percent_of_area": 24, "strongest_line_efficiency_1e-9_per_cm_per_sr": 250, "total_efficiency_1e-9_per_cm_per_sr": 1000, "lines": [{"frequency_cm-1": 54, "symmetry": "E", "area_percent_of_strongest": "<1", "kinetic_energy_and_motion": "Sr 52%, B 43%"}, {"frequency_cm-1": 109, "symmetry": "E", "area_percent_of_strongest": 17, "kinetic_energy_and_motion": "B 55%, Sr 39%"}, {"frequency_cm-1": 113, "symmetry": "E", "area_percent_of_strongest": 9, "kinetic_energy_and_motion": "Sr 59%, B 37%"}, {"frequency_cm-1": 123, "symmetry": "A1", "area_percent_of_strongest": 4, "kinetic_energy_and_motion": "B 54%, Sr 36%"}, {"frequency_cm-1": 150, "symmetry": "E", "area_percent_of_strongest": 1, "kinetic_energy_and_motion": "B 73%, H 17%; turns B₁₂H₁₂ groups"}, {"frequency_cm-1": 153, "symmetry": "A1", "area_percent_of_strongest": 2, "kinetic_energy_and_motion": "B 62%, Sr 26%; turns B₁₂H₁₂ groups"}, {"frequency_cm-1": 170, "symmetry": "E", "area_percent_of_strongest": "<1", "kinetic_energy_and_motion": "B 82%, H 18%; turns B₁₂H₁₂ groups"}, {"frequency_cm-1": 548, "symmetry": "E", "area_percent_of_strongest": "<1", "kinetic_energy_and_motion": "B 85%; stretches B–B antisymmetrically"}, {"frequency_cm-1": 550, "symmetry": "E", "area_percent_of_strongest": "<1", "kinetic_energy_and_motion": "B 85%; stretches B–B antisymmetrically"}, {"frequency_cm-1": 557, "symmetry": "E", "area_percent_of_strongest": "<1", "kinetic_energy_and_motion": "B 87%; stretches B–B antisymmetrically"}, {"frequency_cm-1": 558, "symmetry": "E", "area_percent_of_strongest": "<1", "kinetic_energy_and_motion": "B 87%; stretches B–B antisymmetrically"}, {"frequency_cm-1": 561, "symmetry": "A1", "area_percent_of_strongest": "<1", "kinetic_energy_and_motion": "B 87%; stretches B–B antisymmetrically"}, {"frequency_cm-1": 594, "symmetry": "E", "area_percent_of_strongest": 1, "kinetic_energy_and_motion": "B 90%; stretches B–B antisymmetrically"}, {"frequency_cm-1": 596, "symmetry": "E", "area_percent_of_strongest": 1, "kinetic_energy_and_motion": "B 90%; stretches B–B antisymmetrically"}, {"frequency_cm-1": 599, "symmetry": "E", "area_percent_of_strongest": 4, "kinetic_energy_and_motion": "B 89%; stretches B–B antisymmetrically"}, {"frequency_cm-1": 603, "symmetry": "E", "area_percent_of_strongest": 4, "kinetic_energy_and_motion": "B 90%; stretches B–B antisymmetrically"}, {"frequency_cm-1": 603, "symmetry": "A1", "area_percent_of_strongest": 5, "kinetic_energy_and_motion": "B 89%; stretches B–B antisymmetrically"}, {"frequency_cm-1": 687, "symmetry": "A1", "area_percent_of_strongest": "<1", "kinetic_energy_and_motion": "B 66%, H 34%; stretches B–B antisymmetrically"}, {"frequency_cm-1": 690, "symmetry": "E", "area_percent_of_strongest": "<1", "kinetic_energy_and_motion": "B 71%, H 29%; stretches B–B antisymmetrically"}, {"frequency_cm-1": 694, "symmetry": "E", "area_percent_of_strongest": "<1", "kinetic_energy_and_motion": "B 74%, H 26%; stretches B–B antisymmetrically"}, {"frequency_cm-1": 694, "symmetry": "A1", "area_percent_of_strongest": 1, "kinetic_energy_and_motion": "B 69%, H 31%; stretches B–B antisymmetrically"}, {"frequency_cm-1": 728, "symmetry": "E", "area_percent_of_strongest": "<1", "kinetic_energy_and_motion": "B 55%, H 45%; stretches B–B"}, {"frequency_cm-1": 735, "symmetry": "E", "area_percent_of_strongest": "<1", "kinetic_energy_and_motion": "B 55%, H 45%; stretches B–B"}, {"frequency_cm-1": 745, "symmetry": "A1", "area_percent_of_strongest": 2, "kinetic_energy_and_motion": "B 60%, H 40%; stretches B–B"}, {"frequency_cm-1": 762, "symmetry": "E", "area_percent_of_strongest": "<1", "kinetic_energy_and_motion": "B 61%, H 39%; stretches B–B antisymmetrically"}, {"frequency_cm-1": 764, "symmetry": "E", "area_percent_of_strongest": "<1", "kinetic_energy_and_motion": "B 69%, H 31%; stretches B–B antisymmetrically"}, {"frequency_cm-1": 766, "symmetry": "A1", "area_percent_of_strongest": 4, "kinetic_energy_and_motion": "B 52%, H 48%"}, {"frequency_cm-1": 767, "symmetry": "A1", "area_percent_of_strongest": 74, "kinetic_energy_and_motion": "B 84%, H 16%; stretches B–B"}, {"frequency_cm-1": 775, "symmetry": "A1", "area_percent_of_strongest": "<1", "kinetic_energy_and_motion": "B 83%, H 17%; stretches B–B"}, {"frequency_cm-1": 781, "symmetry": "E", "area_percent_of_strongest": "<1", "kinetic_energy_and_motion": "B 64%, H 36%; stretches B–B antisymmetrically"}, {"frequency_cm-1": 782, "symmetry": "E", "area_percent_of_strongest": "<1", "kinetic_energy_and_motion": "B 54%, H 46%; stretches B–B antisymmetrically"}, {"frequency_cm-1": 787, "symmetry": "E", "area_percent_of_strongest": 5, "kinetic_energy_and_motion": "H 54%, B 46%"}, {"frequency_cm-1": 794, "symmetry": "E", "area_percent_of_strongest": "<1", "kinetic_energy_and_motion": "H 59%, B 41%; bends B₁₂H₁₂ groups"}, {"frequency_cm-1": 802, "symmetry": "A1", "area_percent_of_strongest": 11, "kinetic_energy_and_motion": "B 60%, H 40%; stretches B–B"}, {"frequency_cm-1": 809, "symmetry": "E", "area_percent_of_strongest": 3, "kinetic_energy_and_motion": "H 51%, B 49%"}, {"frequency_cm-1": 813, "symmetry": "E", "area_percent_of_strongest": 4, "kinetic_energy_and_motion": "H 52%, B 48%"}, {"frequency_cm-1": 819, "symmetry": "A1", "area_percent_of_strongest": 6, "kinetic_energy_and_motion": "B 66%, H 34%; stretches B–B antisymmetrically"}, {"frequency_cm-1": 878, "symmetry": "A1", "area_percent_of_strongest": "<1", "kinetic_energy_and_motion": "B 60%, H 40%; stretches B–B antisymmetrically"}, {"frequency_cm-1": 884, "symmetry": "E", "area_percent_of_strongest": "<1", "kinetic_energy_and_motion": "B 61%, H 39%; stretches B–B antisymmetrically"}, {"frequency_cm-1": 887, "symmetry": "E", "area_percent_of_strongest": "<1", "kinetic_energy_and_motion": "B 57%, H 43%; stretches B–B antisymmetrically"}, {"frequency_cm-1": 912, "symmetry": "A1", "area_percent_of_strongest": "<1", "kinetic_energy_and_motion": "H 62%, B 38%; bends B₁₂H₁₂ groups"}, {"frequency_cm-1": 937, "symmetry": "E", "area_percent_of_strongest": "<1", "kinetic_energy_and_motion": "H 78%, B 22%; bends B₁₂H₁₂ groups"}, {"frequency_cm-1": 939, "symmetry": "E", "area_percent_of_strongest": "<1", "kinetic_energy_and_motion": "H 78%, B 22%; bends B₁₂H₁₂ groups"}, {"frequency_cm-1": 941, "symmetry": "A1", "area_percent_of_strongest": "<1", "kinetic_energy_and_motion": "H 71%, B 29%; bends B₁₂H₁₂ groups"}, {"frequency_cm-1": 956, "symmetry": "E", "area_percent_of_strongest": "<1", "kinetic_energy_and_motion": "B 53%, H 47%"}, {"frequency_cm-1": 959, "symmetry": "E", "area_percent_of_strongest": 3, "kinetic_energy_and_motion": "H 56%, B 44%; bends B₁₂H₁₂ groups"}, {"frequency_cm-1": 959, "symmetry": "A1", "area_percent_of_strongest": "<1", "kinetic_energy_and_motion": "H 76%, B 24%; bends B₁₂H₁₂ groups"}, {"frequency_cm-1": 963, "symmetry": "E", "area_percent_of_strongest": "<1", "kinetic_energy_and_motion": "B 58%, H 42%; stretches B–B"}, {"frequency_cm-1": 965, "symmetry": "E", "area_percent_of_strongest": 3, "kinetic_energy_and_motion": "B 55%, H 45%; stretches B–B"}, {"frequency_cm-1": 973, "symmetry": "A1", "area_percent_of_strongest": 1, "kinetic_energy_and_motion": "H 72%, B 28%; bends B₁₂H₁₂ groups"}, {"frequency_cm-1": 988, "symmetry": "E", "area_percent_of_strongest": "<1", "kinetic_energy_and_motion": "H 68%, B 32%; bends B₁₂H₁₂ groups"}, {"frequency_cm-1": 989, "symmetry": "E", "area_percent_of_strongest": 1, "kinetic_energy_and_motion": "H 68%, B 32%; bends B₁₂H₁₂ groups"}, {"frequency_cm-1": 998, "symmetry": "A1", "area_percent_of_strongest": "<1", "kinetic_energy_and_motion": "H 74%, B 26%; bends B₁₂H₁₂ groups"}, {"frequency_cm-1": 1003, "symmetry": "A1", "area_percent_of_strongest": 2, "kinetic_energy_and_motion": "H 66%, B 34%; bends B₁₂H₁₂ groups"}, {"frequency_cm-1": 1015, "symmetry": "E", "area_percent_of_strongest": "<1", "kinetic_energy_and_motion": "H 77%, B 23%; bends B₁₂H₁₂ groups"}, {"frequency_cm-1": 1018, "symmetry": "E", "area_percent_of_strongest": "<1", "kinetic_energy_and_motion": "H 78%, B 22%; bends B₁₂H₁₂ groups"}, {"frequency_cm-1": 1034, "symmetry": "E", "area_percent_of_strongest": "<1", "kinetic_energy_and_motion": "H 83%, B 17%; bends B₁₂H₁₂ groups"}, {"frequency_cm-1": 1036, "symmetry": "E", "area_percent_of_strongest": "<1", "kinetic_energy_and_motion": "H 84%, B 16%; bends B₁₂H₁₂ groups"}, {"frequency_cm-1": 1092, "symmetry": "E", "area_percent_of_strongest": "<1", "kinetic_energy_and_motion": "H 60%, B 40%; bends B₁₂H₁₂ groups"}, {"frequency_cm-1": 1095, "symmetry": "E", "area_percent_of_strongest": "<1", "kinetic_energy_and_motion": "H 61%, B 39%; bends B₁₂H₁₂ groups"}, {"frequency_cm-1": 1110, "symmetry": "A1", "area_percent_of_strongest": "<1", "kinetic_energy_and_motion": "H 63%, B 37%; bends B₁₂H₁₂ groups"}, {"frequency_cm-1": 2545, "symmetry": "E", "area_percent_of_strongest": 4, "kinetic_energy_and_motion": "H 91%; stretches B–H"}, {"frequency_cm-1": 2546, "symmetry": "E", "area_percent_of_strongest": 4, "kinetic_energy_and_motion": "H 91%; stretches B–H"}, {"frequency_cm-1": 2550, "symmetry": "A1", "area_percent_of_strongest": 10, "kinetic_energy_and_motion": "H 91%; stretches B–H"}, {"frequency_cm-1": 2556, "symmetry": "E", "area_percent_of_strongest": 7, "kinetic_energy_and_motion": "H 91%; stretches B–H"}, {"frequency_cm-1": 2558, "symmetry": "E", "area_percent_of_strongest": 10, "kinetic_energy_and_motion": "H 91%; stretches B–H"}, {"frequency_cm-1": 2565, "symmetry": "A1", "area_percent_of_strongest": 7, "kinetic_energy_and_motion": "H 91%; stretches B–H"}, {"frequency_cm-1": 2578, "symmetry": "E", "area_percent_of_strongest": 11, "kinetic_energy_and_motion": "H 91%; stretches B–H"}, {"frequency_cm-1": 2578, "symmetry": "E", "area_percent_of_strongest": 30, "kinetic_energy_and_motion": "H 91%; stretches B–H"}, {"frequency_cm-1": 2586, "symmetry": "A1", "area_percent_of_strongest": 24, "kinetic_energy_and_motion": "H 91%; stretches B–H"}, {"frequency_cm-1": 2597, "symmetry": "E", "area_percent_of_strongest": 21, "kinetic_energy_and_motion": "H 91%; stretches B–H"}, {"frequency_cm-1": 2597, "symmetry": "E", "area_percent_of_strongest": "<1", "kinetic_energy_and_motion": "H 91%; stretches B–H"}, {"frequency_cm-1": 2609, "symmetry": "A1", "area_percent_of_strongest": 100, "kinetic_energy_and_motion": "H 91%; stretches B–H"}], "optical_modes_by_where_symmetry_allows_them": {"Raman and infrared": "24A1 + 49E", "neither Raman nor infrared": "25A2"}, "mean_electronic_permittivity": 2.95}, "ground_state": {"method": "r²SCAN", "program": "dft", "energy_above_hull_meV_per_atom": 0, "magnetic_order": "none"}, "notes_on_the_results": {"notes": ["The line at 767 cm⁻¹ is 74% as strong as the strongest, so the calculation's error could make them change places.", "In the vibration at 2609 cm⁻¹, with the largest move of an atom taken as 0.1 Å, the first-order changes of length include +0.03 to +0.11 Å for B–H (1.19 to 1.20 Å long).", "For the three strongest lines, the sites with at least 15% of the kinetic energy are: H1 (57%) and H2 (20%) in the A1 line at 2609 cm⁻¹; B3 (28%), B2 (23%) and B1 (18%) in the A1 line at 767 cm⁻¹; H2 (88%) in the E line at 2578 cm⁻¹. An element's sites are numbered in the structure's order."]}, "run_times": {"this_property": ["r²SCAN DFPT Γ-point phonons, permittivity and Born charges with their ground state (50 atoms, 32 k-points, further k-points of its own for the field's response): 1.8 min on 16 vCPUs (AMD EPYC).", "r²SCAN DFPT Raman tensors and χ⁽²⁾ with their ground state (50 atoms, 18 k-points, further k-points of its own for the field's response): 1.9 min on 16 vCPUs (AMD EPYC).", "Together these used 59 vCPU-minutes."]}}